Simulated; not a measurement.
{"formula": "BaIn2Te4", "space_group": "I422", "property": "band gap under pressure", "method": {"name": "r²SCAN+rVV10, from cells of slightly less and more volume with the shape and atoms relaxed, at 0 K", "program": "dft", "known_error": "In our tests of r²SCAN on nine mostly stiff crystals without moments, the gap's dE/d ln V was on average 1.0 eV from the measured one and its dE/dP 7 meV per GPa, though a soft crystal's error per GPa can be many times that."}, "notes": ["The slopes leave out spin–orbit coupling, which can change them.", "The remaining notes are on the crystal's structure and ground state.", "Without spin–orbit coupling, a narrow gap in r²SCAN+rVV10 of a compound of Sb, Te, Hg or Tl can be too wide as well as too narrow.", "With spin–orbit coupling a gap in r²SCAN+rVV10 is usually too narrow, so it needn't be nearer the real one than the gap without."], "caution": "Some of these results are doubtful; see the notes after them.", "structure": {"cell": {"a": 8.57, "c": 7.121}, "sites": [["Ba", "2a", 0, 0, 0], ["In", "4c", 0, 0.5, 0], ["Te", "8j", 0.32, 0.82, 0.25]], "relaxed_in": "r²SCAN+rVV10", "starting_structure": "a calculated one from the Materials Project"}, "values": {"gap_slope_with_pressure_meV_per_GPa": -70.0, "gap_slope_with_log_volume_eV": 1.72, "least_direct_gap_slope_with_log_volume_eV": 0.26, "hydrostatic_bulk_modulus_GPa": 24.6}, "ground_state": {"method": "r²SCAN+rVV10", "program": "dft", "energy_above_hull_meV_per_atom": 12, "band_gap_eV": 1.17, "band_gap_with_spin_orbit_eV": 0.96, "magnetic_order": "none"}, "notes_on_the_results": {"notes": ["With 2% less and more volume (steps of 0.02 in ln V), and the shape and atoms relaxed, the pressure changes by +0.52 and −0.47 GPa, which is a bulk modulus of 24.6 GPa. Each 1% of volume changes a by 0.40% and c by 0.20%.", "The r²SCAN+rVV10 gap changes by −34 meV when squeezed and by +35 meV when stretched, so dE/d ln V is 1.72 eV and dE/dP is −70.0 meV per GPa.", "The least direct gap changes by −4 meV when squeezed and by +6 meV when stretched, so its dE/d ln V is 0.26 eV and its dE/dP is −10.5 meV per GPa.", "A slope of under 1 eV in the volume is within the method's error, so even its sign is unsure.", "The remaining notes are on the crystal's structure and ground state.", "The crystal lies 12 meV per atom above another structure of this formula, one from the Materials Project in space group Cccm."]}, "run_times": {"this_property": ["r²SCAN+rVV10 relaxation in a fixed cell, 5 runs (7 atoms, 144 k-points): from 5 s (1 step) to 13 s (4 steps) on 16 vCPUs (AMD EPYC), summing to 48 s.", "r²SCAN+rVV10 single point with band energies, 3 runs (7 atoms, 32 k-points): from 11 s (bands at 13 k-points) to 16 s (bands at 28 k-points) on 4 vCPUs (Intel Xeon), summing to 38 s.", "Together these used 15 vCPU-minutes."]}}